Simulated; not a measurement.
{"formula": "Ce2ScB6C3", "space_group": "P6/mmm", "property": "plasma frequency and Fermi velocity", "method": {"name": "r²SCAN", "program": "The DFT code and BoltzTraP2 26.3.1", "known_error": "In our tests on 28 metals, its plasma frequencies missed the measured ones by 13% in the median and were mostly too high, most of all in the magnets Fe and FeSn, at 1.7 and 2.6 times the measured."}, "notes": ["BoltzTraP2 interpolated the bands from 336 irreducible k-points. The sums over the Fermi surface are at 300 K, without spin–orbit coupling. The plasma frequency is Drude's, unscreened. All electrons are taken to have one mean free path λ, which isn't calculated. Correlations that make electrons heavier are left out.", "Where Ce's 4f states lie at the Fermi level, their correlation can make the real velocity and plasma frequency far lower.", "The remaining notes are on the crystal's structure and ground state.", "r²SCAN leaves the 4f electron of trivalent Ce at the Fermi level, which can make an insulator a metal. A partly filled 4f shell has several states in r²SCAN, and a calculation can end in one that is up to 0.1 eV per atom above the lowest."], "structure": {"cell": {"a": 6.558, "c": 3.549}, "sites": [["Ce", "2c", "1/3", "2/3", 0], ["Sc", "1a", 0, 0, 0], ["B", "6k", 0.2735, 0, 0.5], ["C", "3g", 0.5, 0, 0.5]], "relaxed_in": "r²SCAN", "starting_structure": "a calculated one, made by putting other elements into a structure from the Materials Project or the Crystallography Open Database and relaxing it with the learned potential PET-OMat"}, "values": {"plasma_frequency_eV": 3.21, "rms_fermi_velocity_1e5_m_per_s": 3.23, "resistivity_times_mean_free_path_1e-16_ohm_m2": 16.6, "lowest_plasma_frequency_eV": 3.2, "highest_plasma_frequency_eV": 3.22, "resistivity_times_mean_free_path_along_best_axis_1e-16_ohm_m2": 16.5, "resistivity_times_mean_free_path_along_worst_axis_1e-16_ohm_m2": 16.9}, "ground_state": {"method": "r²SCAN", "program": "dft", "energy_above_hull_meV_per_atom": 0, "magnetic_order": "none"}, "notes_on_the_results": {"notes": ["The plasma frequency is 3.20 eV in the ab plane and 3.22 along c, with a root mean square of 3.21. On their own k-mesh, these sums have 0.41 states per eV and atom at the Fermi level.", "The resistivity times λ is 16.5 × 10⁻¹⁶ Ω m² in the ab plane and 16.9 along c, with a harmonic mean of 16.6."]}, "run_times": {"this_property": ["r²SCAN single point with band energies (12 atoms, 396 k-points, bands at 56 k-points): 29 s on 4 vCPUs (Intel Xeon).", "r²SCAN single point with band energies, 4 runs (12 atoms, 396 k-points): from 4 s (bands at 140 k-points) to 12 s (bands at 336 k-points) on 16 vCPUs (Intel Xeon), summing to 33 s.", "BoltzTraP2, band interpolation and Boltzmann transport, 3 runs (12 atoms, 5 bands): from 4 s (56 irreducible k-points) to 4 s (336 irreducible k-points) on 4 vCPUs (AMD EPYC), summing to 12 s.", "Together these used 12 vCPU-minutes."]}}